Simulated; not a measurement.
{"series": "The ions of CuClL (L neutral), in the gas", "what_changes": "the ligand L", "about": "These values are gathered from the members' own records, and the series may have further members that aren't given here. A pair of members is compared in the methods that have both. The methods disagree on it if two put it in opposite orders, each by more than any stated margin, and it's otherwise too close to tell if one is within that margin. Signs are counted likewise. A percentage is null where the mean size is within the margin. Agreement between methods doesn't show that they're right.", "quantities": [{"quantity": "the vertical ionisation energy, in eV", "methods_and_checks": ["Single points in PySCF, in a triple-zeta basis with diffuse functions (quadruple zeta for CCSD(T)), on ωB97X-D3(BJ) structures, with a shared spin–orbit shift and, unless the value is vertical, zero-point energy. A member may never have been made. The check that follows covers only the members that are marked as within it. On 24 measured vertical ionisation energies of transition metals' compounds (d⁰ and d¹⁰ halides and oxides, metallocenes and two carbonyls), ωB97M-V is off by a mean of 0.22 eV (2.3%), which passes the limit of 5% that was set beforehand, as do its trends."], "members": [{"member": "CuCl(C2H4) (L = C2H4, ethylene)", "ωB97M-V": 9.51, "PBE0-D3(BJ)": 9.4, "r²SCAN-D4": 9.33, "B2GP-PLYP-D3(BJ)": 9.53, "CCSD(T)": 9.76}, {"member": "CuCl(vtms) (L = vtms, vinyltrimethylsilane)", "note": "The double hybrid lies 0.89 eV outside the other functionals' range for this value. Either side may be wrong, as where one determinant describes a species badly. In B2GP-PLYP-D3(BJ), CuCl(vtms)⁺ at the neutral's structure slid away from the electronic state that it started in.", "ωB97M-V": 9.21, "PBE0-D3(BJ)": 9.03, "r²SCAN-D4": 8.88, "B2GP-PLYP-D3(BJ)": 10.1}, {"member": "CuCl(C2Me2) (L = C2Me2, 2-butyne)", "note": "The double hybrid lies 1.00 eV outside the other functionals' range for this value. Either side may be wrong, as where one determinant describes a species badly.", "ωB97M-V": 8.95, "PBE0-D3(BJ)": 8.73, "r²SCAN-D4": 8.53, "B2GP-PLYP-D3(BJ)": 9.95, "CCSD(T)": 9.25}, {"member": "CuCl(CO) (L = CO, carbonyl)", "ωB97M-V": 10.12, "PBE0-D3(BJ)": 10.07, "r²SCAN-D4": 10.1, "B2GP-PLYP-D3(BJ)": 10.21, "CCSD(T)": 10.19}, {"member": "CuCl(N2) (L = N2, dinitrogen)", "ωB97M-V": 9.89, "PBE0-D3(BJ)": 9.83, "r²SCAN-D4": 9.84, "B2GP-PLYP-D3(BJ)": 9.98, "CCSD(T)": 10.01}, {"member": "CuCl(CNMe) (L = CNMe, methyl isocyanide)", "note": "The double hybrid lies 0.81 eV outside the other functionals' range for this value. Either side may be wrong, as where one determinant describes a species badly. In B2GP-PLYP-D3(BJ), CuCl(CNMe)⁺ at the neutral's structure slid away from the electronic state that it started in.", "ωB97M-V": 9.08, "PBE0-D3(BJ)": 8.94, "r²SCAN-D4": 8.89, "B2GP-PLYP-D3(BJ)": 9.89, "CCSD(T)": 9.32}, {"member": "CuCl(PF3) (L = PF3, trifluorophosphine)", "ωB97M-V": 10.09, "PBE0-D3(BJ)": 9.98, "r²SCAN-D4": 9.93, "B2GP-PLYP-D3(BJ)": 10.18, "CCSD(T)": 10.19}, {"member": "CuCl(PH3) (L = PH3, phosphine)", "ωB97M-V": 9.36, "PBE0-D3(BJ)": 9.21, "r²SCAN-D4": 9.13, "B2GP-PLYP-D3(BJ)": 9.36, "CCSD(T)": 9.58}, {"member": "CuCl(PMe3) (L = PMe3, trimethylphosphine)", "note": "The double hybrid lies 0.70 eV outside the other functionals' range for this value. Either side may be wrong, as where one determinant describes a species badly. In B2GP-PLYP-D3(BJ), CuCl(PMe3)⁺ at the neutral's structure slid away from the electronic state that it started in.", "ωB97M-V": 8.81, "PBE0-D3(BJ)": 8.61, "r²SCAN-D4": 8.52, "B2GP-PLYP-D3(BJ)": 9.51, "CCSD(T)": 9.11}, {"member": "CuCl(NH3) (L = NH3, ammine)", "note": "The double hybrid lies 0.75 eV outside the other functionals' range for this value. Either side may be wrong, as where one determinant describes a species badly. In B2GP-PLYP-D3(BJ), CuCl(NH3)⁺ at the neutral's structure slid away from the electronic state that it started in.", "ωB97M-V": 8.95, "PBE0-D3(BJ)": 8.79, "r²SCAN-D4": 8.66, "B2GP-PLYP-D3(BJ)": 9.7, "CCSD(T)": 9.22}, {"member": "CuCl(NMe3) (L = NMe3, trimethylamine)", "note": "The double hybrid lies 0.60 eV outside the other functionals' range for this value. Either side may be wrong, as where one determinant describes a species badly.", "ωB97M-V": 8.62, "PBE0-D3(BJ)": 8.44, "r²SCAN-D4": 8.36, "B2GP-PLYP-D3(BJ)": 9.22, "CCSD(T)": 8.82}, {"member": "CuCl(py) (L = py, pyridine)", "note": "The double hybrid lies 0.88 eV outside the other functionals' range for this value. Either side may be wrong, as where one determinant describes a species badly.", "ωB97M-V": 8.54, "PBE0-D3(BJ)": 8.36, "r²SCAN-D4": 8.28, "B2GP-PLYP-D3(BJ)": 9.42, "CCSD(T)": 8.82}, {"member": "CuCl(NCMe) (L = NCMe, acetonitrile)", "note": "The double hybrid lies 0.80 eV outside the other functionals' range for this value. Either side may be wrong, as where one determinant describes a species badly. In B2GP-PLYP-D3(BJ), CuCl(NCMe)⁺ at the neutral's structure slid away from the electronic state that it started in.", "ωB97M-V": 8.77, "PBE0-D3(BJ)": 8.65, "r²SCAN-D4": 8.58, "B2GP-PLYP-D3(BJ)": 9.58, "CCSD(T)": 9.09}, {"member": "CuCl(OH2) (L = OH2, aqua)", "note": "ωB97M-V is 0.42 eV from CCSD(T) for this value, so the main value is unsure. The double hybrid lies 0.86 eV outside the other functionals' range for this value. Either side may be wrong, as where one determinant describes a species badly. Its own record has more doubts.", "ωB97M-V": 9.13, "PBE0-D3(BJ)": 8.97, "r²SCAN-D4": 8.83, "B2GP-PLYP-D3(BJ)": 9.99}, {"member": "CuCl(thf) (L = thf, tetrahydrofuran)", "note": "The double hybrid lies 0.73 eV outside the other functionals' range for this value. Either side may be wrong, as where one determinant describes a species badly. In B2GP-PLYP-D3(BJ) and CCSD(T), CuCl(thf)⁺ at the neutral's structure slid away from the electronic state that it started in.", "ωB97M-V": 8.7, "PBE0-D3(BJ)": 8.49, "r²SCAN-D4": 8.31, "B2GP-PLYP-D3(BJ)": 9.43, "CCSD(T)": 9.02}, {"member": "CuCl(SMe2) (L = SMe2, dimethyl sulfide)", "note": "ωB97M-V is 0.36 eV from CCSD(T) for this value, so the main value is unsure. The double hybrid lies 0.99 eV outside the other functionals' range for this value. Either side may be wrong, as where one determinant describes a species badly. Its own record has more doubts.", "ωB97M-V": 8.9, "PBE0-D3(BJ)": 8.68, "r²SCAN-D4": 8.52, "B2GP-PLYP-D3(BJ)": 9.89, "CCSD(T)": 9.27}]}, {"quantity": "the adiabatic ionisation energy, in eV", "methods_and_checks": ["Single points in PySCF, in a triple-zeta basis with diffuse functions (quadruple zeta for CCSD(T)), on ωB97X-D3(BJ) structures, with a shared spin–orbit shift and, unless the value is vertical, zero-point energy. A member may never have been made. Each ion has the lowest form that any start reached. Other isomers weren't searched for, and may lie lower. The check that follows covers only the members that are marked as within it. On 23 measured adiabatic ionisation energies of transition metals' compounds (small oxides, carbonyls, Cp compounds and three monofluorides), ωB97M-V is off by a mean of 0.22 eV (2.9%), which passes the limit of 5% that was set beforehand, as do its trends."], "members": [{"member": "CuCl(C2H4) (L = C2H4, ethylene)", "note": "ωB97M-V is 0.52 eV from CCSD(T) for this value, so the main value is unsure. The double hybrid lies 1.03 eV outside the other functionals' range for this value. Either side may be wrong, as where one determinant describes a species badly. Its own record has more doubts.", "ωB97M-V": 9.44, "PBE0-D3(BJ)": 9.34, "r²SCAN-D4": 9.32, "B2GP-PLYP-D3(BJ)": 10.47, "CCSD(T)": 9.96}, {"member": "CuCl(vtms) (L = vtms, vinyltrimethylsilane)", "note": "CuCl(vtms)⁺ has 1 new Cu–C contact at a bonding distance (2.17 Å). So this value isn't comparable with an intact ion's. The double hybrid lies 0.83 eV outside the other functionals' range for this value. Either side may be wrong, as where one determinant describes a species badly.", "ωB97M-V": 8.78, "PBE0-D3(BJ)": 8.6, "r²SCAN-D4": 8.54, "B2GP-PLYP-D3(BJ)": 9.61}, {"member": "CuCl(C2Me2) (L = C2Me2, 2-butyne)", "note": "The double hybrid lies 0.97 eV outside the other functionals' range for this value. Either side may be wrong, as where one determinant describes a species badly.", "ωB97M-V": 8.89, "PBE0-D3(BJ)": 8.68, "r²SCAN-D4": 8.5, "B2GP-PLYP-D3(BJ)": 9.86, "CCSD(T)": 9.18}, {"member": "CuCl(CO) (L = CO, carbonyl)", "ωB97M-V": 10.01, "PBE0-D3(BJ)": 9.97, "r²SCAN-D4": 10.06, "B2GP-PLYP-D3(BJ)": 10.18, "CCSD(T)": 10.24}, {"member": "CuCl(N2) (L = N2, dinitrogen)", "ωB97M-V": 9.83, "PBE0-D3(BJ)": 9.8, "r²SCAN-D4": 9.85, "B2GP-PLYP-D3(BJ)": 9.96, "CCSD(T)": 10.05}, {"member": "CuCl(CNMe) (L = CNMe, methyl isocyanide)", "note": "ωB97M-V is 0.37 eV from CCSD(T) for this value, so the main value is unsure. The double hybrid lies 0.93 eV outside the other functionals' range for this value. Either side may be wrong, as where one determinant describes a species badly. Its own record has more doubts.", "ωB97M-V": 8.98, "PBE0-D3(BJ)": 8.87, "r²SCAN-D4": 8.88, "B2GP-PLYP-D3(BJ)": 9.91, "CCSD(T)": 9.35}, {"member": "CuCl(PF3) (L = PF3, trifluorophosphine)", "note": "The double hybrid lies 1.13 eV outside the other functionals' range for this value. Either side may be wrong, as where one determinant describes a species badly. In B2GP-PLYP-D3(BJ) the adiabatic ionisation energy is above the vertical one, by up to 0.85 eV in electronic energy, which a method's own lowest structures and states couldn't give. These are single points on ωB97X-D3(BJ)'s, so at least one of the two values is poor there. Its own record has more doubts.", "ωB97M-V": 9.91, "PBE0-D3(BJ)": 9.76, "r²SCAN-D4": 9.74, "B2GP-PLYP-D3(BJ)": 11.04, "CCSD(T)": 10.24}, {"member": "CuCl(PH3) (L = PH3, phosphine)", "note": "The double hybrid lies 0.98 eV outside the other functionals' range for this value. Either side may be wrong, as where one determinant describes a species badly. In B2GP-PLYP-D3(BJ) the adiabatic ionisation energy is above the vertical one, by up to 0.84 eV in electronic energy, which a method's own lowest structures and states couldn't give. These are single points on ωB97X-D3(BJ)'s, so at least one of the two values is poor there. Its own record has more doubts.", "ωB97M-V": 9.25, "PBE0-D3(BJ)": 9.08, "r²SCAN-D4": 9.03, "B2GP-PLYP-D3(BJ)": 10.22, "CCSD(T)": 9.59}, {"member": "CuCl(PMe3) (L = PMe3, trimethylphosphine)", "note": "The double hybrid lies 0.75 eV outside the other functionals' range for this value. Either side may be wrong, as where one determinant describes a species badly.", "ωB97M-V": 8.51, "PBE0-D3(BJ)": 8.31, "r²SCAN-D4": 8.28, "B2GP-PLYP-D3(BJ)": 9.26, "CCSD(T)": 8.83}, {"member": "CuCl(NH3) (L = NH3, ammine)", "note": "The double hybrid lies 0.84 eV outside the other functionals' range for this value. Either side may be wrong, as where one determinant describes a species badly. In B2GP-PLYP-D3(BJ), CuCl(NH3)⁺ slid away from the electronic state that it started in.", "ωB97M-V": 8.9, "PBE0-D3(BJ)": 8.74, "r²SCAN-D4": 8.63, "B2GP-PLYP-D3(BJ)": 9.74, "CCSD(T)": 9.25}, {"member": "CuCl(NMe3) (L = NMe3, trimethylamine)", "note": "The double hybrid lies 0.76 eV outside the other functionals' range for this value. Either side may be wrong, as where one determinant describes a species badly.", "ωB97M-V": 8.52, "PBE0-D3(BJ)": 8.3, "r²SCAN-D4": 8.17, "B2GP-PLYP-D3(BJ)": 9.28, "CCSD(T)": 8.78}, {"member": "CuCl(py) (L = py, pyridine)", "note": "The double hybrid lies 0.78 eV outside the other functionals' range for this value. Either side may be wrong, as where one determinant describes a species badly. In B2GP-PLYP-D3(BJ), CuCl(py)⁺ slid away from the electronic state that it started in.", "ωB97M-V": 8.46, "PBE0-D3(BJ)": 8.28, "r²SCAN-D4": 8.21, "B2GP-PLYP-D3(BJ)": 9.23, "CCSD(T)": 8.77}, {"member": "CuCl(NCMe) (L = NCMe, acetonitrile)", "note": "ωB97M-V is 0.40 eV from CCSD(T) for this value, so the main value is unsure. The double hybrid lies 0.86 eV outside the other functionals' range for this value. Either side may be wrong, as where one determinant describes a species badly. Its own record has more doubts.", "ωB97M-V": 8.71, "PBE0-D3(BJ)": 8.59, "r²SCAN-D4": 8.55, "B2GP-PLYP-D3(BJ)": 9.57, "CCSD(T)": 9.11}, {"member": "CuCl(OH2) (L = OH2, aqua)", "note": "The double hybrid lies 0.92 eV outside the other functionals' range for this value. Either side may be wrong, as where one determinant describes a species badly.", "ωB97M-V": 9.03, "PBE0-D3(BJ)": 8.87, "r²SCAN-D4": 8.73, "B2GP-PLYP-D3(BJ)": 9.95, "CCSD(T)": 9.27}, {"member": "CuCl(thf) (L = thf, tetrahydrofuran)", "note": "The double hybrid lies 0.80 eV outside the other functionals' range for this value. Either side may be wrong, as where one determinant describes a species badly.", "ωB97M-V": 8.47, "PBE0-D3(BJ)": 8.26, "r²SCAN-D4": 8.03, "B2GP-PLYP-D3(BJ)": 9.27, "CCSD(T)": 8.69}, {"member": "CuCl(SMe2) (L = SMe2, dimethyl sulfide)", "note": "The double hybrid lies 0.78 eV outside the other functionals' range for this value. Either side may be wrong, as where one determinant describes a species badly.", "ωB97M-V": 8.81, "PBE0-D3(BJ)": 8.61, "r²SCAN-D4": 8.5, "B2GP-PLYP-D3(BJ)": 9.59, "CCSD(T)": 9.13}], "agreement": {"margin": 0.05, "all methods": {"on_each_member's_sign": {"agree": 16, "disagree": 0}, "on_each_pair's_order": {"agree": 96, "disagree": 6, "too_close_to_tell": 18}}, "PBE0-D3(BJ) against ωB97M-V": {"on_each_member's_sign": {"agree": 16, "disagree": 0}, "on_each_pair's_order": {"agree": 108, "disagree": 0, "too_close_to_tell": 12}, "mean_difference": -0.153, "mean_absolute_difference_as_percent_of_the_mean_size": 1.7, "mean_absolute_difference_in_changes_between_members_as_percent_of_their_mean_size": 11.2}, "r²SCAN-D4 against ωB97M-V": {"on_each_member's_sign": {"agree": 16, "disagree": 0}, "on_each_pair's_order": {"agree": 105, "disagree": 1, "too_close_to_tell": 14}, "mean_difference": -0.218, "mean_absolute_difference_as_percent_of_the_mean_size": 2.5, "mean_absolute_difference_in_changes_between_members_as_percent_of_their_mean_size": 26.6}, "B2GP-PLYP-D3(BJ) against ωB97M-V": {"on_each_member's_sign": {"agree": 16, "disagree": 0}, "on_each_pair's_order": {"agree": 101, "disagree": 4, "too_close_to_tell": 15}, "mean_difference": 0.79, "mean_absolute_difference_as_percent_of_the_mean_size": 8.7, "mean_absolute_difference_in_changes_between_members_as_percent_of_their_mean_size": 46.2}, "CCSD(T) against ωB97M-V": {"on_each_member's_sign": {"agree": 15, "disagree": 0}, "on_each_pair's_order": {"agree": 93, "disagree": 0, "too_close_to_tell": 12}, "mean_difference": 0.315, "mean_absolute_difference_as_percent_of_the_mean_size": 3.5, "mean_absolute_difference_in_changes_between_members_as_percent_of_their_mean_size": 14.6}}}, {"quantity": "the adiabatic electron affinity, in eV"}, {"quantity": "the peak of the total cross section for ionisation by electrons, in Å²", "methods_and_checks": ["The binary-encounter-Bethe (BEB) model, on PySCF's Hartree–Fock orbitals with its threshold moved to DFT's ionisation energy, or on G₀W₀'s levels from ωB97X-D3(BJ). Both have core potentials beyond Ne. On 1 measured peak cross section of a transition metal's compound, BEB on Hartree–Fock's levels is off by 0.30 Å² (2.0%), but that is too few to judge."], "members": [{"member": "CuCl(C2H4) (L = C2H4, ethylene)", "BEB on Hartree–Fock's levels": 10.9, "BEB on G₀W₀'s levels": 11.8}, {"member": "CuCl(vtms) (L = vtms, vinyltrimethylsilane)", "BEB on Hartree–Fock's levels": 21.3, "BEB on G₀W₀'s levels": 23.0}, {"member": "CuCl(C2Me2) (L = C2Me2, 2-butyne)", "BEB on Hartree–Fock's levels": 14.6, "BEB on G₀W₀'s levels": 16.0}, {"member": "CuCl(CO) (L = CO, carbonyl)", "BEB on Hartree–Fock's levels": 8.62, "BEB on G₀W₀'s levels": 9.46}, {"member": "CuCl(N2) (L = N2, dinitrogen)", "BEB on Hartree–Fock's levels": 8.83, "BEB on G₀W₀'s levels": 9.54}, {"member": "CuCl(CNMe) (L = CNMe, methyl isocyanide)", "BEB on Hartree–Fock's levels": 11.8, "BEB on G₀W₀'s levels": 13.2}, {"member": "CuCl(PF3) (L = PF3, trifluorophosphine)", "BEB on Hartree–Fock's levels": 10.8, "BEB on G₀W₀'s levels": 12.3}, {"member": "CuCl(PH3) (L = PH3, phosphine)", "BEB on Hartree–Fock's levels": 10.4, "BEB on G₀W₀'s levels": 11.4}, {"member": "CuCl(PMe3) (L = PMe3, trimethylphosphine)", "BEB on Hartree–Fock's levels": 17.2, "BEB on G₀W₀'s levels": 19.6}, {"member": "CuCl(NH3) (L = NH3, ammine)", "BEB on Hartree–Fock's levels": 9.65, "BEB on G₀W₀'s levels": 10.4}, {"member": "CuCl(NMe3) (L = NMe3, trimethylamine)", "BEB on Hartree–Fock's levels": 15.8, "BEB on G₀W₀'s levels": 17.9}, {"member": "CuCl(py) (L = py, pyridine)", "BEB on Hartree–Fock's levels": 17.5, "BEB on G₀W₀'s levels": 19.4}, {"member": "CuCl(NCMe) (L = NCMe, acetonitrile)", "BEB on Hartree–Fock's levels": 12.1, "BEB on G₀W₀'s levels": 13.3}, {"member": "CuCl(OH2) (L = OH2, aqua)", "BEB on Hartree–Fock's levels": 9.04, "BEB on G₀W₀'s levels": 9.65}, {"member": "CuCl(thf) (L = thf, tetrahydrofuran)", "BEB on Hartree–Fock's levels": 16.8, "BEB on G₀W₀'s levels": 18.7}, {"member": "CuCl(SMe2) (L = SMe2, dimethyl sulfide)", "BEB on Hartree–Fock's levels": 14.7, "BEB on G₀W₀'s levels": 16.2}], "agreement": {"BEB on G₀W₀'s levels against BEB on Hartree–Fock's levels": {"on_each_member's_sign": {"agree": 16, "disagree": 0}, "on_each_pair's_order": {"agree": 118, "disagree": 2}, "mean_difference": 1.36, "mean_absolute_difference_as_percent_of_the_mean_size": 10.4, "mean_absolute_difference_in_changes_between_members_as_percent_of_their_mean_size": 14.5}}}, {"quantity": "the mean static electronic polarisability, in Å³", "methods_and_checks": ["ωB97M-V without its VV10 term, in PySCF, with all electrons in x2c-TZVPPall and diffuse functions. The polarisability is the electronic part alone, from the dipole in small static fields. The check that follows covers only the members that are marked as within it. On 16 measured polarisabilities (of hydrides, halides, three metallocenes and OsO4), ωB97M-V is off by a mean of 0.31 Å³ (3.6%), which passes the limit of 6% that was set beforehand, as do its trends."], "members": [{"member": "CuCl(C2H4) (L = C2H4, ethylene)", "ωB97M-V": 9.44}, {"member": "CuCl(vtms) (L = vtms, vinyltrimethylsilane)", "ωB97M-V": 18.4}, {"member": "CuCl(C2Me2) (L = C2Me2, 2-butyne)", "ωB97M-V": 12.7}, {"member": "CuCl(CO) (L = CO, carbonyl)", "ωB97M-V": 7.79}, {"member": "CuCl(N2) (L = N2, dinitrogen)", "ωB97M-V": 7.77}, {"member": "CuCl(CNMe) (L = CNMe, methyl isocyanide)", "ωB97M-V": 10.8}, {"member": "CuCl(PF3) (L = PF3, trifluorophosphine)", "ωB97M-V": 9.33}, {"member": "CuCl(PH3) (L = PH3, phosphine)", "ωB97M-V": 9.84}, {"member": "CuCl(PMe3) (L = PMe3, trimethylphosphine)", "ωB97M-V": 15.3}, {"member": "CuCl(NH3) (L = NH3, ammine)", "ωB97M-V": 7.5}, {"member": "CuCl(NMe3) (L = NMe3, trimethylamine)", "ωB97M-V": 12.8}, {"member": "CuCl(py) (L = py, pyridine)", "ωB97M-V": 15.4}, {"member": "CuCl(NCMe) (L = NCMe, acetonitrile)", "ωB97M-V": 10.6}, {"member": "CuCl(OH2) (L = OH2, aqua)", "ωB97M-V": 6.88}, {"member": "CuCl(thf) (L = thf, tetrahydrofuran)", "ωB97M-V": 13.3}, {"member": "CuCl(SMe2) (L = SMe2, dimethyl sulfide)", "ωB97M-V": 12.7}]}]}